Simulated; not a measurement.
{"formula": "C8H7NO6", "space_group": "P2_1/m", "property": "relaxed structure and formation energy", "method": {"name": "r²SCAN+rVV10", "program": "dft", "known_error": "On molecular and organic crystals with hydrogen in our tests, none with a Hubbard U, it put 14 formation energies 0.1 eV per atom below their measured enthalpies, and made volumes 5% too small, on average. Its competing phases and elements may have used any of our builds. Put on one zero, their energies agreed within 0.13 meV per atom in nine of ten, but about one magnetic run in fifty ended in another state."}, "notes": ["The hull is built from a list of measured and predicted phases of these elements, in the same method. Most of those were relaxed by a learned potential and then loosely by DFT, which in a few left the potential's cell as it was.", "The formation energy leaves out zero-point energy, which matters with so much hydrogen, and in our tests those of compounds rich in N–H bonds lay 0.06 to 0.19 eV per atom below their measured enthalpies.", "The cohesive energy is relative to free atoms, and not to free molecules.", "An organic compound can lie far above the hull and still keep, since its bonds change only over high barriers.", "The groups are judged by their atoms' distances, and leave out bonds to metals.", "A label such as C1 counts that element's sites, in the structure's order.", "The formation energy is relative to graphite, H₂ molecules, O₂ molecules and N₂ molecules.", "Our list of phases has no other structure of this formula, so none was compared.", "In a crystal of molecules, the gap in r²SCAN+rVV10 was typically 35 to 45% narrower than by G₀W₀ in our tests."], "values": {"formation_energy_eV_per_atom": -0.601, "energy_above_hull_meV_per_atom": 172, "cohesive_energy_eV_per_atom": 5.14, "band_gap_eV": 2.99, "gap_is_direct": false, "least_direct_gap_eV": 3.03, "density_g_per_cm3": 1.74, "volume_Å3_per_atom": 9.27, "magnetic_order": "none", "covalent_groups_of_non_metals_per_formula_unit": {"C2HO4": 1, "C6H6NO2": 1}, "dimensions_of_bonding": 0, "is_polar": false, "nearest_neighbours_Å": {"H–O": 0.98, "H–N": 1.05, "C–H": 1.08, "C–O": 1.21, "C–C": 1.38}, "neighbours": {"C1, C2 and C8": "2 O at 1.21 to 1.32 Å (122 to 128° apart) and 1 C at 1.49 to 1.54 Å", "C3": "3 C (1 at 1.38, 1 at 1.40 and 1 at 1.49 Å)", "C4 and C6": "1 H at 1.08 to 1.09 Å and 2 C at 1.38 to 1.40 Å (C–C–C 119°)", "C5 and C7": "1 H at 1.08 Å, 1 N at 1.34 Å and 1 C at 1.38 Å (N–C–C 120°)", "H1": "1 O at 0.98 Å, facing 1 O at 2.03 Å (O–H···O 121°)", "H2": "1 O at 1.04 Å, facing 1 O at 1.48 Å (O–H···O 172°)", "H3, H4, H5 and H7": "1 C at 1.08 to 1.09 Å", "H6": "1 N at 1.05 Å, facing 1 O at 1.70 Å (N–H···O 165°)", "O1, O2, O4 and O6": "1 C at 1.21 to 1.27 Å", "O3 and O5": "1 H at 0.98 to 1.04 Å and 1 C at 1.31 to 1.32 Å", "N": "1 H at 1.05 Å and 2 C at 1.34 Å (C–N–C 123°)"}, "lowest_mixture_of_other_formulas": [{"formula": "NH4HCO3", "space_group": "Pccn", "share_of_atoms": 0.455, "formation_energy_eV_per_atom": -0.965, "structure_is_from": "the Materials Project"}, {"formula": "C", "share_of_atoms": 0.273}, {"formula": "CO2", "space_group": "Pa-3", "share_of_atoms": 0.136, "formation_energy_eV_per_atom": -1.384, "structure_is_from": "the Materials Project"}, {"formula": "H2O", "space_group": "R-3", "share_of_atoms": 0.136, "formation_energy_eV_per_atom": -1.067, "structure_is_from": "the Materials Project"}], "energy_above_that_mixture_meV_per_atom": 172}, "measured": ["Measured at an unlisted temperature: a = 8.438 Å, b = 6.048 Å, c = 8.774 Å and β = 101.29° (Acta Crystallographica E, 2007; COD 2212224). The relaxed volume is 7.1% smaller. In the measured cell, the relaxed fractional coordinates put every atom but H within 0.05 Å of its measured place, and every H within 0.19 Å. A measured place of H is often rough, above all where it was found with X-rays, which hardly see H and put it too near the atom that it is bonded to.", "Measured: volume 9.98 Å³/atom (293 K, diffraction)."], "structure": {"cell": {"a": 8.412, "b": 5.686, "c": 8.686, "beta": 101.04}, "sites": [["C", "2e", 0.0133, 0.25, 0.2296], ["C", "2e", 0.2417, 0.25, 0.8328], ["C", "2e", 0.4067, 0.25, 0.7939], ["C", "2e", 0.4288, 0.25, 0.6387], ["C", "2e", 0.5411, 0.25, 0.9134], ["C", "2e", 0.5846, 0.25, 0.6081], ["C", "2e", 0.7153, 0.25, 0.7321], ["C", "2e", 0.8646, 0.25, 0.3099], ["H", "2e", 0.0189, 0.25, 0.4994], ["H", "2e", 0.1307, 0.25, 0.0137], ["H", "2e", 0.3242, 0.25, 0.5435], ["H", "2e", 0.535, 0.25, 0.0362], ["H", "2e", 0.6067, 0.25, 0.4893], ["H", "2e", 0.7909, 0.25, 0.9712], ["H", "2e", 0.8402, 0.25, 0.7181], ["O", "2e", 0.1185, 0.25, 0.7312], ["O", "2e", 0.1478, 0.25, 0.3167], ["O", "2e", 0.2449, 0.25, 0.9836], ["O", "2e", 0.7253, 0.25, 0.2398], ["O", "2e", 0.9008, 0.25, 0.4643], ["O", "2e", 0.981, 0.25, 0.0805], ["N", "2e", 0.6897, 0.25, 0.8795]], "relaxed_in": "r²SCAN+rVV10", "before_relaxation": {"source": "a measured one from the Crystallography Open Database", "space_group": "P2_1/m", "cell": {"a": 8.438, "b": 6.048, "c": 8.774, "beta": 101.29}, "sites": [["C", "2e", 0.0166, 0.25, 0.2283], ["C", "2e", 0.2441, 0.25, 0.8322], ["C", "2e", 0.4096, 0.25, 0.7935], ["C", "2e", 0.4309, 0.25, 0.6398], ["C", "2e", 0.5436, 0.25, 0.9116], ["C", "2e", 0.586, 0.25, 0.6096], ["C", "2e", 0.7164, 0.25, 0.7315], ["C", "2e", 0.8674, 0.25, 0.3063], ["H", "2e", 0.006, 0.25, 0.495], ["H", "2e", 0.135, 0.25, 0.008], ["H", "2e", 0.3418, 0.25, 0.5584], ["H", "2e", 0.5313, 0.25, 0.0147], ["H", "2e", 0.6019, 0.25, 0.5076], ["H", "2e", 0.784, 0.25, 0.966], ["H", "2e", 0.8209, 0.25, 0.7123], ["O", "2e", 0.1223, 0.25, 0.7321], ["O", "2e", 0.1488, 0.25, 0.3155], ["O", "2e", 0.2487, 0.25, 0.9816], ["O", "2e", 0.7292, 0.25, 0.2366], ["O", "2e", 0.902, 0.25, 0.4593], ["O", "2e", 0.985, 0.25, 0.081], ["N", "2e", 0.6923, 0.25, 0.8779]]}}, "notes_on_the_results": {"notes": ["DFT reaches this structure both by itself and after a learned potential has taken the relaxation's first steps. No distortion of lower symmetry was looked for, except any that an order of spins or orbitals brings, so the crystal may be unstable against one.", "Its volume ends 7% smaller than in the measured structure from which it began. The calculation leaves out thermal and zero-point expansion.", "The strongest bonds, judged by their lengths, form separate C₆H₆O₂N and C₂HO₄ groups, and the shortest contact between those is H–O at 1.48 Å. Between atoms other than H it is O–O at 2.52 Å.", "No moments survive from a start with parallel spins.", "The band gap is indirect, from the zone-boundary point k = (0.5, 0.5, 0) to the zone-boundary point k = (0.5, 0, −0.5). The least direct gap lies at the zone-boundary point k = (0.5, 0, −0.5). Here k is in the reciprocal axes of the conventional cell."]}, "run_times": {"relaxation_and_ground_state": ["The learned potential PET-MAD, first guess at the structure, which DFT may not use (44 atoms): 36 s on 4 vCPUs (AMD EPYC).", "r²SCAN+rVV10 single point, 2 runs (44 atoms, 24 k-points, spin-polarised): 10 s each on 16 vCPUs (AMD EPYC).", "r²SCAN+rVV10 relaxation, 4 runs (44 atoms): from 11 s (18 k-points, 6 steps) to 19 s (24 k-points, 11 steps) on 16 vCPUs (AMD EPYC), summing to 59 s.", "r²SCAN+rVV10 single point with band energies, 2 runs (44 atoms, 24 k-points): 9 s (bands at 17 k-points) and 11 s (bands at 48 k-points) on 16 vCPUs (AMD EPYC).", "Together these used 29 vCPU-minutes."]}}